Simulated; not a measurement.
{"formula": "Fe2O3", "space_group": "Pbcn", "property": "lattice thermal conductivity", "of": {"temperature_K": 300}, "method": {"name": "the phonons' Boltzmann equation with three-phonon, four-phonon and isotope scattering but none by spins, and wave-like tunnelling between branches, on forces from r²SCAN+U", "program": "The DFT code, phono3py 4.13 and FourPhonon 1.3, with our own scripts for the force constants", "known_error": "In our test of r²SCAN near 300 K on 44 crystals that are bonded in three dimensions, it lay typically 13% above single crystals' measured values and 50% above polycrystals', and one in ten was off by a factor of 2. None of those was a metal or a magnet, or held hydrogen."}, "notes": ["The conductivity is a mean over directions, for the perfect lattice as it is at 0 K, whether or not that survives to this temperature.", "The force constants were fitted to the forces in 70 randomly displaced supercells, with Born charges found by perturbation theory with PBEsol+U, on the crystal as relaxed in that, with a U of 3.5 eV on Fe.", "The forces are those of the antiferromagnetic state that was calculated, at 0 K. Heat that the spins carry is left out, and so is their scattering of phonons. That scattering would lower the lattice's part, above all where the spins are disordered. In our test at 300 K, MnF₂, MnO and MnTe, and NiO and Fe₂O₃ with a U, came out at 0.7 to 1.4 times their measured conductivities, but Cr₂O₃ at 3.4 times.", "The strongest bonds set the cubic forces' share, which says little of a loosely held atom.", "The carriers' medians are weighted by the heat that each mode carries, and that of the free path needn't be the product of the other two. These medians follow whichever modes still carry the heat, so more scattering can raise them.", "Branches are counted from the lowest at each wavevector.", "The phonons' mesh has 315 wavevectors, and a listed mode's share of the heat is that of all its equivalent wavevectors together. The modes nearest Γ also stand for the longer waves that the mesh misses, so their shares, and those of the lowest frequencies, depend on the mesh.", "Tunnelling between branches is in the conductivity, and is left out of the shares of the heat and of the medians.", "The grains' walls are taken to scatter every phonon. The values by axis within one grain have the bulk crystal's tunnelling.", "An element's sites are numbered in the order in which the structure lists them.", "The heat capacity and the diffusivity too are the vibrations' alone.", "Wavevectors q are in the reciprocal axes of the conventional cell.", "The remaining notes are on the crystal's structure and ground state.", "A real form can lie above another if it is made at high pressure or temperature. DFT can also misrank two forms, as r²SCAN puts rutile above anatase, and hcp Co above bcc.", "In our tests on oxides, the gap in r²SCAN with a U missed measured ones by 0.5 eV on average, and was about as often too wide as too narrow.", "r²SCAN+U can choose the wrong magnetic order, or give one to a crystal that really has none."], "structure": {"cell": {"a": 7.423, "b": 5.07, "c": 5.241}, "sites": [["Fe", "8d", 0.113, 0.248, 0.0273], ["O", "4c", 0, 0.9527, 0.25], ["O", "8d", 0.1538, 0.3929, 0.4001]], "relaxed_in": "r²SCAN+U (U = 2.5 eV on Fe)", "starting_structure": "a calculated one from the Materials Project"}, "values": {"conductivity_W_per_m_K": 8.7, "conductivity_by_axis_W_per_m_K": {"a": 8.4, "b": 9.3, "c": 8.4}, "isotopically_pure_conductivity_W_per_m_K": 8.8, "conductivity_in_100_nm_grains_W_per_m_K": 5.9, "conductivity_by_axis_within_one_100_nm_grain_W_per_m_K": {"a": 5.8, "b": 6.1, "c": 5.9}, "frequency_below_which_heat_is_carried_in_100_nm_grains_cm-1": {"50%": 107, "90%": 256}, "percent_of_heat_by_the_lowest_three_branches_in_100_nm_grains": 59, "lattice_thermal_diffusivity_mm2_per_s": 2.7, "isochoric_heat_capacity_MJ_per_m3_K": 3.24, "heat_carriers": {"median_free_path_nm": 40, "median_speed_km_per_s": 3.9, "median_lifetime_ps": 8.5, "percent_of_heat_capacity_that_carries_half_the_heat": 0.6}, "frequency_below_which_heat_is_carried_cm-1": {"50%": 87, "90%": 227}, "percent_of_heat_by_frequency_cm-1": {"0 to 50": 18, "50 to 100": 44, "100 to 150": 16, "150 to 200": 8, "200 to 250": 7, "250 to 300": 3, "over 300": 5}, "percent_of_heat_by_branch": {"1": 21, "2": 30, "3": 22, "4": 3, "5": 3, "6": 2, "7 to 60": 20}, "modes_that_carry_the_most_heat": [{"branch": 3, "at": "q = (0, 1/9, 0)", "equivalent_wavevectors": 2, "frequency_cm-1": 59, "speed_km_per_s": 8.0, "lifetime_ps": 35, "percent_of_heat": 5.4}, {"branch": 2, "at": "q = (0, 1/9, 1/7)", "equivalent_wavevectors": 4, "frequency_cm-1": 52, "speed_km_per_s": 4.4, "lifetime_ps": 38, "percent_of_heat": 3.8}, {"branch": 3, "at": "q = (1/5, 1/9, 0)", "equivalent_wavevectors": 4, "frequency_cm-1": 93, "speed_km_per_s": 7.7, "lifetime_ps": 11, "percent_of_heat": 3.4}, {"branch": 2, "at": "q = (1/5, 1/9, 1/7)", "equivalent_wavevectors": 8, "frequency_cm-1": 64, "speed_km_per_s": 4.1, "lifetime_ps": 21, "percent_of_heat": 3.4}, {"branch": 1, "at": "q = (1/5, 0, 0)", "equivalent_wavevectors": 2, "frequency_cm-1": 36, "speed_km_per_s": 3.9, "lifetime_ps": 65, "percent_of_heat": 3.3}, {"branch": 2, "at": "q = (0, 0, 1/7)", "equivalent_wavevectors": 2, "frequency_cm-1": 37, "speed_km_per_s": 4.0, "lifetime_ps": 56, "percent_of_heat": 3.0}, {"branch": 3, "at": "q = (0, 0, 1/7)", "equivalent_wavevectors": 2, "frequency_cm-1": 72, "speed_km_per_s": 7.7, "lifetime_ps": 13, "percent_of_heat": 2.6}, {"branch": 1, "at": "q = (0, 1/9, 1/7)", "equivalent_wavevectors": 4, "frequency_cm-1": 49, "speed_km_per_s": 4.1, "lifetime_ps": 28, "percent_of_heat": 2.5}], "heat_capacity_weighted_anharmonic_linewidth_percent_of_frequency": 2.3, "cubic_forces_at_classical_thermal_displacements_percent_of_harmonic": 15, "four_phonon_percent_of_heat_carrying_phonons_scattering": 4, "tunnelling_percent_of_conductivity": 8}, "measured": ["Measured on Fe2O3 (hematite, R-3c): thermal conductivity 11.3 W/(m K) (298 K, natural).", "Measured on Fe2O3 (hematite, R-3c): thermal conductivity 14.7 W/(m K) (in the basal plane, 298 K).", "Measured on Fe2O3 (haematite, R-3c): thermal conductivity 12.1 W/(m K) (single crystal, along c, 298 K).", "Measured on Fe2O3 (hematite, R-3c): thermal conductivity 11.23 W/(m K) (295 K).", "Measured on Fe2O3 (R-3c): thermal conductivity 15 W/(m K) (298 K)."], "ground_state": {"method": "r²SCAN+U", "program": "dft", "energy_above_hull_meV_per_atom": 58, "magnetic_order": "antiferromagnetic"}, "notes_on_the_results": {"notes": ["The conductivity would be 4% higher without four-phonon scattering, and unchanged in the relaxation-time approximation.", "Our own correction for the longest sound waves, which phono3py's mesh samples poorly, gives 16% of the conductivity.", "Tunnelling isn't calculated again for the mean values without four-phonon scattering, with one isotope of each element and in grains, but is held at 0.74 W/(m K).", "By the fitted force constants, the lowest optical mode at Γ is 130 cm⁻¹, moving the atoms mostly along c, with 75% of its kinetic energy on Fe and 25% on O (15% on O1 and 10% on O2); and the lowest mode of the waves that double the cell, at q = (1/2, 0, 0), is 85 cm⁻¹, moving the atoms mostly along c, with 74% of its kinetic energy on Fe and 26% on O (16% on O2 and 11% on O1).", "A separate calculation of its harmonic spectrum, by frozen waves, found no imaginary mode at its own wavevectors.", "The remaining notes are on the crystal's structure and ground state.", "The crystal lies 58 meV per atom above another structure of this formula, a measured one (COD 2101167) in space group R-3c."]}, "run_times": {"this_property": ["Drawing of randomly displaced supercells: 2 s on 4 vCPUs (AMD EPYC).", "r²SCAN+U single point, 74 runs (spin-polarised): from 14 s (60 atoms, 6 k-points) to 66 s (100 atoms, 2×2×2 k-mesh) on 16 vCPUs (AMD EPYC), summing to 41 min.", "PBEsol+U single point (20 atoms, 75 k-points, spin-polarised): 13 s on 4 vCPUs (AMD EPYC).", "PBEsol+U single point (20 atoms, 200 k-points, spin-polarised): 10 s on 16 vCPUs (AMD EPYC).", "PBEsol+U relaxation (20 atoms, 75 k-points, spin-polarised, 6 steps): 14 s on 16 vCPUs (AMD EPYC).", "PBEsol+U single point with band energies, 3 runs (20 atoms, 200 k-points, spin-polarised): from 16 s (bands at 64 k-points) to 26 s (bands at 135 k-points) on 16 vCPUs (AMD EPYC), summing to 61 s.", "PBEsol+U DFPT permittivity and Born charges with their ground state (20 atoms, 90 k-points, 144-point k-mesh for the field's response in a reduced basis, spin-polarised): 9.5 min on 16 vCPUs (AMD EPYC).", "phono3py and FourPhonon, phonon Boltzmann transport with three-phonon scattering and randomly sampled four-phonon processes, after a fit of force constants to given forces (20 atoms, 315 three-phonon q-points): 5.7 min on 16 vCPUs (AMD EPYC).", "Together these used 15 vCPU-hours."]}}